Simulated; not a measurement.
{"formula": "La4Ir2S", "space_group": "C2/m", "property": "plasma frequency and Fermi velocity", "method": {"name": "r²SCAN", "program": "The DFT code and BoltzTraP2 26.3.1", "known_error": "In our tests on 28 metals, its plasma frequencies missed the measured ones by 13% in the median and were mostly too high, most of all in the magnets Fe and FeSn, at 1.7 and 2.6 times the measured."}, "notes": ["BoltzTraP2 interpolated the bands from 6132 irreducible k-points. The sums over the Fermi surface are at 300 K, without spin–orbit coupling. The plasma frequency is Drude's, unscreened. All electrons are taken to have one mean free path λ, which isn't calculated. Correlations that make electrons heavier are left out."], "values": {"plasma_frequency_eV": 2.03, "rms_fermi_velocity_1e5_m_per_s": 2.87, "resistivity_times_mean_free_path_1e-16_ohm_m2": 38.3, "lowest_plasma_frequency_eV": 1.22, "highest_plasma_frequency_eV": 2.37, "resistivity_times_mean_free_path_along_best_axis_1e-16_ohm_m2": 28.1, "resistivity_times_mean_free_path_along_worst_axis_1e-16_ohm_m2": 88.3}, "structure": {"cell": {"a": 15.585, "b": 4.192, "c": 7.272, "beta": 115.25}, "sites": [["La", "4i", 0.1345, 0, 0.4533], ["La", "4i", 0.3542, 0, 0.9956], ["Ir", "4i", 0.2705, 0, 0.276], ["S", "2a", 0, 0, 0]], "relaxed_in": "r²SCAN", "starting_structure": "a calculated one from the Alexandria database"}, "ground_state": {"method": "r²SCAN", "program": "dft", "energy_above_hull_meV_per_atom": 95, "magnetic_order": "none"}, "notes_on_the_results": {"notes": ["The plasma frequency is 2.37 eV at 3° from c, 2.28 along b and 1.22 at 3° from the normal to the bc plane, with a root mean square of 2.03. On their own k-mesh, these sums have 0.58 states per eV and atom at the Fermi level.", "The resistivity times λ is 28.1 × 10⁻¹⁶ Ω m² at 2° from c, 32.0 along b and 88.3 at 2° from the normal to the bc plane, with a harmonic mean of 38.3."]}, "run_times": {"this_property": ["r²SCAN single point with band energies, 13 runs (7 atoms, 240 k-points): from 13 s (bands at 112 k-points) to 44 s (bands at 1,533 k-points) on 16 vCPUs, summing to 5.8 min.", "BoltzTraP2, band interpolation and Boltzmann transport, 4 runs (7 atoms, 4 bands): from 3 s (112 irreducible k-points) to 19 s (2,017 irreducible k-points) on 4 vCPUs (AMD EPYC), summing to 31 s.", "BoltzTraP2, band interpolation and Boltzmann transport (7 atoms, 4 bands, 6,132 irreducible k-points): 87 s on 32 vCPUs (AMD EPYC).", "Together these used 2.3 vCPU-hours."]}}